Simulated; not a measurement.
{"formula": "RbPbMgCl6", "space_group": "P-31c", "property": "magnetic ground state among collinear orders", "method": {"name": "r²SCAN+rVV10", "program": "dft", "known_error": "On insulators without a U in our tests, it told rightly whether a magnet has a net moment or is an antiferromagnet in 124 of 135, missed measured ordered moments by 0.4 μB on average, and gave an order to 9 of 22 that really have none. Its competing phases and elements may have used any of our builds. Put on one zero, their energies agreed within 0.13 meV per atom in nine of ten, but about one magnetic run in fifty ended in another state."}, "notes": ["The moments are spins alone, and a site's is that within a sphere whose radius is about 0.4 of its atom's shortest bond.", "The values with spin–orbit coupling rest on a further run, with no atom moved and the spins started along c. All the others leave it out."], "caution": "Some of these results are doubtful; see the notes after them.", "structure": {"cell": {"a": 6.768, "c": 14.081}, "sites": [["Rb", "2b", 0, 0, 0], ["Pb", "2c", "1/3", "2/3", 0.25], ["Mg", "2d", "2/3", "1/3", 0.25], ["Cl", "12i", 0.0227, 0.384, 0.6438]], "relaxed_in": "r²SCAN+rVV10", "starting_structure": "a calculated one from the Alexandria database"}, "values": {"magnetic_order": "antiferromagnetic", "kind_of_order_is_decided_in_this_method": false, "net_moment_μB_per_formula_unit": 0.0, "site_moments_μB": {"Pb": [0.19, -0.19], "Cl": [0.1, -0.1]}, "with_spin_orbit": {"sizes_of_spin_moments_μB": {"Pb": 0.19}}, "without_it_on_the_same_k_points": {"sizes_of_spin_moments_μB": {"Pb": 0.19}}, "list_of_orders": [{"order": "the ground state's order (spins opposed in 2/3 of the Pb–Pb pairs at 6.77 Å and 1/3 at 8.05 Å)", "energy_meV_per_magnetic_atom": -0.2}, {"order": "spins opposed in 2/3 of the Pb–Pb pairs at 6.77 Å and half at 8.05 Å", "energy_meV_per_magnetic_atom": -0.2}, {"order": "spins opposed in 2/3 of the Pb–Pb pairs at 6.77 Å and 2/3 at 8.05 Å", "energy_meV_per_magnetic_atom": -0.2}, {"order": "spins opposed in none of the Pb–Pb pairs at 6.77 Å and all at 8.05 Å", "energy_meV_per_magnetic_atom": 0.0}, {"order": "parallel spins", "energy_meV_per_magnetic_atom": 0}]}, "ground_state": {"method": "r²SCAN+rVV10", "program": "dft", "energy_above_hull_meV_per_atom": 90}, "notes_on_the_results": {"notes": ["By their coarse meshes of k-points, the list's energies can be several meV off.", "The magnetic order is undecided, since the lowest states are too close to rank with confidence. One of them has a net moment of 1.0 μB per formula unit, and the values are for another. Spins are parallel out to 3.45 Å, and opposed in 2/3 of the Cl–Cl pairs at 3.49 Å and in 2/3 at 3.77 Å. With its spins parallel, the net moment is 1.00 μB per formula unit, which counts the spin outside the spheres too.", "This is the lowest state found from seven collinear starts. The list's distances and energies, per Pb or Cl atom, are from rougher runs with fewer k-points, on the structure relaxed from parallel spins. With the full k-points, and relaxed only where that promised a gain, this state lies 0.2 meV per Pb or Cl atom below parallel spins. Relaxing this order promised next to no gain, so its structure is the one to which the parallel start relaxed. The gap depends on the order: in r²SCAN+rVV10 and on the same k-points, another state, with a net moment of 1.0 μB per formula unit, has a gap that is 0.16 eV narrower. The list leaves out further states, from 0.0 up.", "The ground state's band edges weren't searched for again with spin–orbit coupling, so its gap with that may be too wide.", "In r²SCAN+rVV10, a gap as narrow as this crystal's is often half the real one, or less.", "By the formula's charges, its Pb has a partly filled s shell, so in the real crystal those ions may split into two valences, and have no moments. In our tests the lowest forms of BaBiO₃, SrBiO₃ and BiO₂ had two Bi sites and no moments."]}}